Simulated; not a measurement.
{"formula": "Sr2Mg3F10", "space_group": "C2/m", "property": "lattice thermal conductivity", "of": {"temperature_K": 300}, "method": {"name": "harmonic phonons by finite displacements in r²SCAN", "program": "Our DFT code for the forces and phonopy 4.13 for the interpolation, with our own scripts for the force constants and sums", "known_error": "In our tests of r²SCAN, 11 of 136 crystals with a measured structure had an imaginary mode, and in 7 crystals whose lowest mode was at 20i to 73i cm⁻¹, VASP's lay within 9 cm⁻¹ of it."}, "notes": ["Wavevectors q are in the reciprocal axes of the conventional cell.", "The remaining notes are on the crystal's structure and ground state.", "The gap of a halide in r²SCAN is typically 25 to 35% too narrow, by our tests."], "caution": "Some of these results are doubtful; see the notes after them.", "structure": {"cell": {"a": 18.021, "b": 5.809, "c": 7.476, "beta": 111.17}, "sites": [["Sr", "4i", 0.114, 0, 0.7144], ["Sr", "4i", 0.2196, 0, 0.3238], ["Mg", "4g", 0, 0.2428, 0], ["Mg", "4i", 0.3217, 0, 0.9764], ["Mg", "4i", 0.4248, 0, 0.5429], ["F", "4e", 0.25, 0.25, 0], ["F", "4h", 0, 0.2692, 0.5], ["F", "4i", 0.0105, 0, 0.188], ["F", "4i", 0.2597, 0, 0.707], ["F", "4i", 0.3666, 0, 0.256], ["F", "4i", 0.4808, 0, 0.8173], ["F", "8j", 0.1141, 0.2358, 0.0387], ["F", "8j", 0.1505, 0.256, 0.4734]], "relaxed_in": "r²SCAN", "starting_structure": "a calculated one from the Alexandria database"}, "values": {"conductivity_W_per_m_K": null}, "ground_state": {"method": "r²SCAN", "program": "our DFT code", "energy_above_hull_meV_per_atom": 38, "magnetic_order": "none"}, "notes_on_the_results": {"notes": ["No conductivity was calculated, since the Boltzmann equation needs every phonon to be real.", "There are imaginary modes at 6 of the 6 wavevectors that were calculated. The lowest calculated mode is 95i cm⁻¹ at the zone-boundary point q = (1, 0, 0). It has 88% of its kinetic energy on F and 11% on Sr. F moves furthest. So the crystal would distort at 0 K, unless zero-point motion prevents it. Heat can make such a structure stable, which harmonic phonons can't show."]}, "run_times": {"this_property": ["Our DFT code, r²SCAN single point (30 atoms, 48 k-points): 40 s on 4 vCPUs (Intel Xeon).", "Our DFT code, r²SCAN single point, 233 runs: from 7 s (30 atoms, 48 k-points) to 71 s (60 atoms, 24 k-points) on 16 vCPUs, summing to 2.4 h.", "Our DFT code, r²SCAN DFPT permittivity and Born charges with their ground state (30 atoms, 36 k-points, further k-points of its own for the field's response): 24 s on 16 vCPUs (Intel Xeon).", "phonopy, phonon spectrum and thermal properties from given force constants (30 atoms): 17 s on 4 vCPUs (AMD EPYC).", "phonopy, phonon density of states from given force constants (30 atoms): 7 s on 4 vCPUs (AMD EPYC).", "Together these used 38 vCPU-hours."]}}